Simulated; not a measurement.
{"formula": "ZrSiSe", "space_group": "P4/nmm", "property": "electron–phonon coupling and superconductivity", "method": {"name": "Harmonic phonons and their coupling to the electrons by linear response in r²SCAN, without spin–orbit coupling, and then the isotropic Eliashberg equations, with an assumed μ* of 0.13, the conventional value (arXiv:cond-mat/9604124), which we take at the phonons' root mean square energy", "program": "dft", "known_error": "In our tests on 39 superconductors it gave 0.3 to 5.5 times the measured transition temperature, and typically 1.3 times, on 20 its λ was typically 1.5 times the value inferred from experiment, and a few metals that hardly superconduct, or don't, got transitions of up to 12 K."}, "notes": ["The mesh of phonons stands for a supercell 17 Å wide. The electrons' smearing of 0.4 eV, with which the phonons were calculated, can hide a weak charge-density wave. For the sums over the Fermi surface, the phonons and their coupling were interpolated onto a much denser mesh.", "A transition temperature of zero means that none was found down to 0.1 K."], "values": {"electron_phonon_coupling_lambda": 0.08, "lambda_by_the_element_that_moves": {"Zr": 0.02, "Si": 0.03, "Se": 0.02}, "three_lowest_branches_share_of_lambda_percent": 21, "most_strongly_coupled_share_of_the_zone_that_gives_half_of_lambda_percent": 30, "superconducting_temperature_K": 0.0, "superconducting_temperature_at_other_mu_star_K": {"0.10": 0, "0.16": 0}, "superconducting_temperature_anisotropic_K": 0.0, "sommerfeld_coefficient_with_phonon_enhancement_mJ_per_K2_per_mol_of_formula_units": 0.55, "states_of_both_spins_at_fermi_level_per_eV_per_atom": 0.07, "plasma_energy_eV": 2.0, "root_mean_square_fermi_speed_1e6_m_per_s": 0.64, "coupling_weighted_logarithmic_mean_phonon_energy_meV": 23, "coupling_weighted_root_mean_square_phonon_energy_meV": 29, "lambda_times_mean_square_phonon_energy_meV2": 67, "phonon_energy_below_which_half_of_lambda_lies_meV": 27, "highest_phonon_energy_meV": 45}, "structure": {"origin_choice": 2, "cell": {"a": 3.604, "c": 8.681}, "sites": [["Zr", "2c", 0.25, 0.25, 0.2485], ["Si", "2a", 0.75, 0.25, 0], ["Se", "2c", 0.25, 0.25, 0.6301]], "relaxed_in": "r²SCAN", "starting_structure": "a measured one from the Crystallography Open Database"}, "ground_state": {"method": "r²SCAN", "program": "dft", "energy_above_hull_meV_per_atom": 0, "magnetic_order": "none"}, "notes_on_the_results": {"notes": ["With an eighth of the points on the mesh for the Fermi surface, λ comes out 23% higher. That is usually mostly the coarser mesh's own error, and no error bar. The full mesh's density of states is within 3% of the converged one. There were 2 runs, in which the phonons' mesh, the k-points and the Fermi surface's mesh stood for supercells of the following widths. At 13, 27 and 80 Å, the interpolated phonons lacked their usual correction, and λ was 0.076. The run at 17, 35 and 104 Å gave this result. At q = (0, 0, 0.5) and q = (0.5, 0.5, 0.5) in the reciprocal axes of the cell that is given, where a distortion would double the primitive cell, the phonons are merely interpolated, so an instability there could be missed.", "The calculation of its resistivity also tried meshes that this one didn't, and came to λ = 0.08."]}, "run_times": {"this_property": ["r²SCAN single point (6 atoms, 100 k-points): 6 s on 4 vCPUs (AMD EPYC).", "r²SCAN relaxation (6 atoms, 300 k-points, 6 steps): 14 s on 4 vCPUs (AMD EPYC).", "r²SCAN relaxation (6 atoms, 768 k-points, 7 steps): 13 s on 16 vCPUs (AMD EPYC).", "r²SCAN DFPT electron–phonon coupling with its ground state, Boltzmann resistivity and Eliashberg equations, 2 runs (6 atoms, 128 k-points, 16-point q-mesh): 8.4 min (8,192-point fine k- and q-mesh) and 9.7 min (3,456-point fine k- and q-mesh) on 16 vCPUs (AMD EPYC).", "r²SCAN DFPT electron–phonon coupling with its ground state, Boltzmann resistivity and Eliashberg equations (6 atoms, 288 k-points, 36-point q-mesh, 7,776-point fine k- and q-mesh): 68 min on 60 vCPUs (Intel Xeon).", "Together these used 73 vCPU-hours."]}}